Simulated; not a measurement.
{"formula": "C19H13BrO3S", "space_group": "P-1", "property": "electric field gradients and quadrupole couplings", "method": {"name": "r²SCAN+rVV10", "program": "dft", "known_error": "In our tests on 74 crystals, 83 quadrupole couplings of various elements lay typically 10% from the measured ones, and within 25% four times in five, though small ones can be far off."}, "notes": ["The gradients are for atoms at rest. Vzz is the tensor's principal value of largest size. A coupling is the size of eQVzz/h, for the isotope's tabulated quadrupole moment Q (Stone, IAEA, INDC(NDS)-0833, 2021). A site's number counts its element's sites in the structure's order.", "Our tests had no ²H. Where water or a CH₃, NH₃ or NH₄ group turns, a measured coupling is an average, and can be far smaller.", "The remaining notes are on the crystal's structure and ground state.", "In a crystal of molecules, the gap in r²SCAN+rVV10 was typically 35 to 45% narrower than by G₀W₀ in our tests."], "caution": "Some of these results are doubtful; see the notes after them.", "values": {"sites": {"C1": {"Vzz_1e21_V_per_m2": 3.04, "asymmetry": 0.15}, "C2": {"Vzz_1e21_V_per_m2": 3.08, "asymmetry": 0.19}, "C3": {"Vzz_1e21_V_per_m2": -2.11, "asymmetry": 0.14}, "C4": {"Vzz_1e21_V_per_m2": 3.03, "asymmetry": 0.11}, "C5": {"Vzz_1e21_V_per_m2": -3.59, "asymmetry": 0.86}, "C6": {"Vzz_1e21_V_per_m2": 2.55, "asymmetry": 0.36}, "C7": {"Vzz_1e21_V_per_m2": 2.99, "asymmetry": 0.09}, "C8": {"Vzz_1e21_V_per_m2": 2.44, "asymmetry": 0.06}, "C9": {"Vzz_1e21_V_per_m2": 2.84, "asymmetry": 0.16}, "C10": {"Vzz_1e21_V_per_m2": 3.69, "asymmetry": 0.09}, "C11": {"Vzz_1e21_V_per_m2": 2.56, "asymmetry": 0.15}, "C12": {"Vzz_1e21_V_per_m2": 2.18, "asymmetry": 0.42}, "C13": {"Vzz_1e21_V_per_m2": 2.8, "asymmetry": 0.23}, "C14": {"Vzz_1e21_V_per_m2": -1.48, "asymmetry": 0.87}, "C15": {"Vzz_1e21_V_per_m2": 1.34, "asymmetry": 0.09}, "C16": {"Vzz_1e21_V_per_m2": 2.45, "asymmetry": 0.44}, "C17": {"Vzz_1e21_V_per_m2": -3.45, "asymmetry": 0.78}, "C18": {"Vzz_1e21_V_per_m2": -3.66, "asymmetry": 0.26}, "C19": {"Vzz_1e21_V_per_m2": 1.43, "asymmetry": 0.54}, "H1": {"Vzz_1e21_V_per_m2": 2.87, "asymmetry": 0.07, "isotope": "2H", "quadrupole_coupling_size_MHz": 0.198, "highest_NQR_line_MHz": 0.152}, "H2": {"Vzz_1e21_V_per_m2": 2.87, "asymmetry": 0.05, "isotope": "2H", "quadrupole_coupling_size_MHz": 0.198, "highest_NQR_line_MHz": 0.151}, "H3": {"Vzz_1e21_V_per_m2": 2.89, "asymmetry": 0.07, "isotope": "2H", "quadrupole_coupling_size_MHz": 0.2, "highest_NQR_line_MHz": 0.153}, "H4": {"Vzz_1e21_V_per_m2": 2.86, "asymmetry": 0.06, "isotope": "2H", "quadrupole_coupling_size_MHz": 0.198, "highest_NQR_line_MHz": 0.151}, "H5": {"Vzz_1e21_V_per_m2": 2.87, "asymmetry": 0.08, "isotope": "2H", "quadrupole_coupling_size_MHz": 0.198, "highest_NQR_line_MHz": 0.152}, "H6": {"Vzz_1e21_V_per_m2": 2.9, "asymmetry": 0.08, "isotope": "2H", "quadrupole_coupling_size_MHz": 0.2, "highest_NQR_line_MHz": 0.155}, "H7": {"Vzz_1e21_V_per_m2": 2.87, "asymmetry": 0.06, "isotope": "2H", "quadrupole_coupling_size_MHz": 0.198, "highest_NQR_line_MHz": 0.151}, "H8": {"Vzz_1e21_V_per_m2": 2.88, "asymmetry": 0.08, "isotope": "2H", "quadrupole_coupling_size_MHz": 0.199, "highest_NQR_line_MHz": 0.153}, "H9": {"Vzz_1e21_V_per_m2": 2.84, "asymmetry": 0.05, "isotope": "2H", "quadrupole_coupling_size_MHz": 0.196, "highest_NQR_line_MHz": 0.149}, "H10": {"Vzz_1e21_V_per_m2": 2.88, "asymmetry": 0.07, "isotope": "2H", "quadrupole_coupling_size_MHz": 0.199, "highest_NQR_line_MHz": 0.152}, "H11": {"Vzz_1e21_V_per_m2": 2.73, "asymmetry": 0.04, "isotope": "2H", "quadrupole_coupling_size_MHz": 0.189, "highest_NQR_line_MHz": 0.143}, "H12": {"Vzz_1e21_V_per_m2": 2.9, "asymmetry": 0.01, "isotope": "2H", "quadrupole_coupling_size_MHz": 0.2, "highest_NQR_line_MHz": 0.151}, "H13": {"Vzz_1e21_V_per_m2": 2.71, "asymmetry": 0.04, "isotope": "2H", "quadrupole_coupling_size_MHz": 0.187, "highest_NQR_line_MHz": 0.142}, "O1": {"Vzz_1e21_V_per_m2": 12.2, "asymmetry": 0.18, "isotope": "17O", "quadrupole_coupling_size_MHz": 7.57, "highest_NQR_line_MHz": 2.26}, "O2": {"Vzz_1e21_V_per_m2": 11.8, "asymmetry": 0.19, "isotope": "17O", "quadrupole_coupling_size_MHz": 7.31, "highest_NQR_line_MHz": 2.18}, "O3": {"Vzz_1e21_V_per_m2": 13.6, "asymmetry": 0.22, "isotope": "17O", "quadrupole_coupling_size_MHz": 8.43, "highest_NQR_line_MHz": 2.5}, "S": {"Vzz_1e21_V_per_m2": 1.15, "asymmetry": 0.58, "isotope": "33S", "quadrupole_coupling_size_MHz": 1.93, "highest_NQR_line_MHz": 1.02}, "Br": {"Vzz_1e21_V_per_m2": 71.7, "asymmetry": 0.1, "Vzz_axis": "towards a neighbouring C", "isotope": "79Br", "quadrupole_coupling_size_MHz": 535, "highest_NQR_line_MHz": 268}}}, "structure": {"cell": {"a": 7.837, "b": 7.852, "c": 12.946, "alpha": 107.21, "beta": 93.37, "gamma": 92.21}, "sites": [["C", "2i", 0.0043, 0.2269, 0.0968], ["C", "2i", 0.0361, 0.5503, 0.1474], ["C", "2i", 0.1038, 0.3859, 0.1386], ["C", "2i", 0.1342, 0.4453, 0.8879], ["C", "2i", 0.1366, 0.7962, 0.6019], ["C", "2i", 0.1515, 0.7976, 0.4949], ["C", "2i", 0.1659, 0.7671, 0.9373], ["C", "2i", 0.182, 0.6546, 0.6364], ["C", "2i", 0.2116, 0.6514, 0.4215], ["C", "2i", 0.2345, 0.6034, 0.9308], ["C", "2i", 0.2444, 0.5034, 0.5623], ["C", "2i", 0.258, 0.5001, 0.4516], ["C", "2i", 0.2943, 0.3592, 0.5999], ["C", "2i", 0.3205, 0.343, 0.3807], ["C", "2i", 0.3538, 0.2744, 0.267], ["C", "2i", 0.3572, 0.2105, 0.5317], ["C", "2i", 0.3667, 0.2081, 0.4242], ["C", "2i", 0.4174, 0.1081, 0.2518], ["C", "2i", 0.4837, 0.97, 0.1617], ["H", "2i", 0.0599, 0.1005, 0.0912], ["H", "2i", 0.1181, 0.6714, 0.1777], ["H", "2i", 0.1173, 0.9125, 0.4701], ["H", "2i", 0.1887, 0.319, 0.8842], ["H", "2i", 0.1715, 0.6556, 0.7196], ["H", "2i", 0.2277, 0.6557, 0.34], ["H", "2i", 0.2451, 0.8901, 0.9685], ["H", "2i", 0.2843, 0.3701, 0.6846], ["H", "2i", 0.3665, 0.5997, 0.9591], ["H", "2i", 0.3988, 0.1006, 0.5595], ["H", "2i", 0.3774, 0.0317, 0.8239], ["H", "2i", 0.4574, 0.9956, 0.085], ["H", "2i", 0.43, 0.8381, 0.159], ["O", "2i", 0.3826, 0.2518, 0.0654], ["O", "2i", 0.4027, 0.554, 0.1998], ["O", "2i", 0.4251, 0.068, 0.3469], ["S", "2i", 0.3267, 0.3737, 0.1635], ["Br", "2i", 0.0531, 1.0011, 0.702]], "relaxed_in": "r²SCAN+rVV10", "starting_structure": "a measured one from the Crystallography Open Database"}, "ground_state": {"method": "r²SCAN+rVV10", "program": "dft", "energy_above_hull_meV_per_atom": 237, "magnetic_order": "none"}, "notes_on_the_results": {"notes": ["By Löwdin's projections, Br's p orbital along the axis of Vzz holds 1.23 electrons, and the two across it 1.94 each on average. These counts move charge from anions to cations, so they compare only between sites with like neighbours, and to about 0.03 electron. In our tests such counts followed large changes of a gradient, but not always those of about 10%.", "Where the asymmetry is near 1, Vzz's sign and axis say little."]}, "run_times": {"this_property": ["r²SCAN+rVV10 single point with electric field gradients (74 atoms, 60 k-points): 27 s on 16 vCPUs (Intel Xeon).", "r²SCAN+rVV10 single point (74 atoms, 60 k-points): 53 s on 16 vCPUs (Intel Xeon).", "Together these used 21 vCPU-minutes."]}}